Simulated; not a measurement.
{"formula": "BiAmV2O8", "space_group": "I-4m2", "property": "electric field gradients and quadrupole couplings", "method": {"name": "r²SCAN", "program": "dft", "known_error": "In our tests on 74 crystals, none a known magnet or with a U, 83 quadrupole couplings lay typically 10% from the measured ones, but small ones can be far off, and in four salts with nearly degenerate d orbitals Fe's Mössbauer splittings were mostly 1.6 to 3 times too large."}, "notes": ["The gradients are for atoms at rest. Vzz is the tensor's principal value of largest size. A coupling is the size of eQVzz/h, for the isotope's tabulated quadrupole moment Q (Stone, IAEA, INDC(NDS)-0833, 2021, and for Bi arXiv:2503.19488). A site's number counts its element's sites in the structure's order. The gradients are calculated with harder PAW data than usual, which can change the gradients at elements other than Bi by about a tenth.", "Spin–orbit coupling is left out, which can move the gradients at and beside Bi and Am. In our tests it moved some heavy elements' by next to nothing, and Bi's in Bi₂Se₃ by over half.", "The gradients are those of the magnetic state, whose order, uneven filling of the orbitals or slight distortion can give a site a gradient or an asymmetry that the structure's symmetry forbids. Where it makes a site's atoms differ, the largest is given. An NQR line leaves out the hyperfine field of that order, which would split it.", "The remaining notes are on the crystal's structure and ground state.", "Nearly all the compounds of Am from which the hull is built are copies of like elements' compounds, so a missing competing phase is likelier than usual.", "A partly filled 5f shell has several states in r²SCAN, and a calculation can end in one that is up to 0.1 eV per atom above the lowest, with another gap and another ranking of the magnetic orders. In our tests against measurement, r²SCAN bound trivalent americium too weakly, by about 0.8 eV for each Am atom, and tetravalent by 0.4. So it can make americium divalent where it really isn't.", "The ground state's moments on americium are the spins alone, without the orbital moments that spin–orbit coupling brings. In trivalent americium, the usual kind, the orbital moment cancels the spin, so americium may really have no moment.", "r²SCAN puts the filled 5f levels of americium too high and the empty ones too low, so the real gap may be much wider than r²SCAN's, as it was by 1.5 to 2 eV in our tests of three dioxides.", "The ground state's two gaps alone don't show whether spin–orbit coupling has inverted the bands.", "With spin–orbit coupling a gap in r²SCAN is usually too narrow, unless the bands are inverted, so it needn't be nearer the real one than the gap without.", "r²SCAN can choose the wrong magnetic order, or give one to a crystal that really has none."], "values": {"sites": {"Bi": {"Vzz_1e21_V_per_m2": 8.47, "asymmetry": 0.05, "Vzz_axis": "along c", "isotope": "209Bi", "quadrupole_coupling_size_MHz": 86.4, "highest_NQR_line_MHz": 14.4}, "Am": {"Vzz_1e21_V_per_m2": null}, "V1": {"Vzz_1e21_V_per_m2": -4.0, "asymmetry": 0.05, "isotope": "51V", "quadrupole_coupling_size_MHz": 5.03, "highest_NQR_line_MHz": 1.08}, "V2": {"Vzz_1e21_V_per_m2": -3.54, "asymmetry": 0.02, "isotope": "51V", "quadrupole_coupling_size_MHz": 4.45, "highest_NQR_line_MHz": 0.954}, "O1": {"Vzz_1e21_V_per_m2": -2.4, "asymmetry": 0.63, "isotope": "17O", "quadrupole_coupling_size_MHz": 1.48, "highest_NQR_line_MHz": 0.417}, "O2": {"Vzz_1e21_V_per_m2": 2.88, "asymmetry": 0.74, "isotope": "17O", "quadrupole_coupling_size_MHz": 1.78, "highest_NQR_line_MHz": 0.492}}}, "structure": {"cell": {"a": 7.306, "c": 6.426}, "sites": [["Bi", "2a", 0, 0, 0], ["Am", "2c", 0, 0.5, 0.25], ["V", "2b", 0, 0, 0.5], ["V", "2d", 0, 0.5, 0.75], ["O", "8i", 0.1809, 0, 0.6702], ["O", "8i", 0.3196, 0, 0.0801]], "relaxed_in": "r²SCAN", "starting_structure": "a guess, made by putting other elements into another crystal's structure, with its cell estimated from like compounds, by learned potentials and a fit to DFT's volumes"}, "ground_state": {"method": "r²SCAN", "program": "dft", "energy_above_hull_meV_per_atom": 1, "magnetic_order": "antiferromagnetic"}, "notes_on_the_results": {"notes": ["In 10²¹ V/m², Vzz comes out as +11.3 (asymmetry 0.12) at Am. That isn't given as a value, since the f shell may be partly filled, and this calculation can't be relied on for which of its orbitals are filled.", "By Löwdin's projections, Bi's p orbital along the axis of Vzz holds 0.46 electrons, and the two across it 0.47 each on average. These counts move charge from anions to cations, so they compare only between sites with like neighbours, and to about 0.03 electron. In our tests an imbalance of under 0.2 electron followed the gradient poorly."]}, "run_times": {"this_property": ["r²SCAN single point with electric field gradients (24 atoms, 108 k-points, spin-polarised, 800 eV cutoff): 65 s on 16 vCPUs (Intel Xeon).", "r²SCAN single point (24 atoms, 108 k-points, spin-polarised): 1.9 min on 16 vCPUs (Intel Xeon).", "Together these used 48 vCPU-minutes."]}}